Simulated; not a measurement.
{"formula": "Lu2O2(CO3)", "space_group": "Cmcm", "property": "band gap", "method": {"name": "HSE06, without phonons or spin–orbit coupling, but for the values that name the coupling", "program": "dft"}, "notes": ["HSE06's band edges were sought on its k-mesh, at points where the ground state's bands lie at or near their edges, and where its own levels pointed to a narrower gap. So a place that symmetry doesn't fix is usually taken from those bands, and is only rough.", "Coordinates of k are in the reciprocal axes of the conventional cell."], "values": {"band_gap_eV": 6.29, "gap_type": "direct", "valence_top_at": "near k = (0.3, 1, 0)", "conduction_bottom_at": "near k = (0.3, 1, 0)", "least_direct_gap_eV": 6.29, "band_gap_with_spin_orbit_eV": 6.24}, "structure": {"cell": {"a": 3.675, "b": 6.77, "c": 14.778}, "sites": [["Lu", "8f", 0, 0.1645, 0.0925], ["C", "4c", 0, 0.4317, 0.25], ["O", "4c", 0, 0.2451, 0.25], ["O", "8f", 0, 0.1619, 0.5578], ["O", "8f", 0, 0.4793, 0.673]], "relaxed_in": "r²SCAN", "starting_structure": "a guess, made by putting other elements into another crystal's structure, and relaxing or resizing it with learned potentials"}, "ground_state": {"method": "r²SCAN", "program": "dft", "energy_above_hull_meV_per_atom": 0, "band_gap_eV": 4.99, "magnetic_order": "none"}, "notes_on_the_results": {"notes": ["The gap with spin–orbit coupling is HSE06's, less the 0.05 eV that the coupling takes from the gap in r²SCAN on this structure."], "on_the_method": {"known_error": "In our tests on 19 crystals other than halides to which it gave over 6 eV, HSE06 missed the measured gap, mostly an edge of absorption, by 0.65 eV on average, and was usually too narrow."}}, "run_times": {"this_property": ["HSE06 single point with band energies (16 atoms, 30 k-points, bands at 7 k-points): 10 s on 16 vCPUs (AMD EPYC).", "r²SCAN+SOC single point with band energies (16 atoms, 48 k-points, with a search for the band edges over many further k-points): 20 s on 16 vCPUs (Intel Xeon).", "Together these used 8.0 vCPU-minutes.", "Of these, the runs added for a study of the band edges with spin–orbit coupling (methods run: r²SCAN+SOC) used 5.3 vCPU-minutes.", "A calculation may also rest on runs that weren't added for it."]}}